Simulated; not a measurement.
{"formula": "Sc5Sb4Se", "space_group": "Immm", "property": "electric field gradients and quadrupole couplings", "method": {"name": "r²SCAN", "program": "dft", "known_error": "In our tests on 74 crystals, 83 quadrupole couplings of various elements lay typically 10% from the measured ones, and within 25% four times in five, though small ones can be far off."}, "notes": ["The gradients are for atoms at rest. Vzz is the tensor's principal value of largest size. A coupling is the size of eQVzz/h, for the isotope's tabulated quadrupole moment Q (Stone, IAEA, INDC(NDS)-0833, 2021). A site's number counts its element's sites in the structure's order.", "Spin–orbit coupling is left out, which can move the gradients at and beside Sb. In our tests it moved some heavy elements' by next to nothing, and Bi's in Bi₂Se₃ by over half."], "caution": "Some of these results are doubtful; see the notes after them.", "values": {"sites": {"Sc1": {"Vzz_1e21_V_per_m2": 3.69, "asymmetry": 0.08, "isotope": "45Sc", "quadrupole_coupling_size_MHz": 19.6, "highest_NQR_line_MHz": 4.2}, "Sc2": {"Vzz_1e21_V_per_m2": -0.4, "asymmetry": 0.29, "isotope": "45Sc", "quadrupole_coupling_size_MHz": 2.15, "highest_NQR_line_MHz": 0.458}, "Sc3": {"Vzz_1e21_V_per_m2": -1.13, "asymmetry": 0.12, "isotope": "45Sc", "quadrupole_coupling_size_MHz": 6.02, "highest_NQR_line_MHz": 1.29}, "Sb1": {"Vzz_1e21_V_per_m2": 0.61, "asymmetry": 0.36, "Vzz_axis": "along b (towards a neighbouring Sc)", "isotope": "121Sb", "quadrupole_coupling_size_MHz": 8.04, "highest_NQR_line_MHz": 2.36}, "Sb2": {"Vzz_1e21_V_per_m2": -0.46, "asymmetry": 0.74, "Vzz_axis": "along b (towards a neighbouring Sc)", "isotope": "121Sb", "quadrupole_coupling_size_MHz": 6.0, "highest_NQR_line_MHz": 1.66}, "Se": {"Vzz_1e21_V_per_m2": -2.03, "asymmetry": 0.44}}}, "structure": {"cell": {"a": 4.092, "b": 5.813, "c": 20.551}, "sites": [["Sc", "2a", 0, 0, 0], ["Sc", "4i", 0, 0, 0.201], ["Sc", "4i", 0, 0, 0.4043], ["Sb", "4j", 0.5, 0, 0.0994], ["Sb", "4j", 0.5, 0, 0.303], ["Se", "2d", 0.5, 0, 0.5]], "relaxed_in": "r²SCAN", "starting_structure": "a calculated one from the Alexandria database"}, "ground_state": {"method": "r²SCAN", "program": "dft", "energy_above_hull_meV_per_atom": 10, "magnetic_order": "none"}, "notes_on_the_results": {"notes": ["At Sb2, a coarser mesh of k-points changes the gradient by 9%.", "By Löwdin's projections, Sb1's p orbital along the axis of Vzz holds 1.37 electrons, and the two across it 1.37 each on average; Sb2's p orbital along the axis of Vzz holds 1.36 electrons, and the two across it 1.36 each on average. These counts move charge from anions to cations, so they compare only between sites with like neighbours, and to about 0.03 electron. In our tests an imbalance of under 0.2 electron followed the gradient poorly.", "At Sc1, Sc2, Sc3 and Se, a coarser mesh of k-points may change the gradient by up to a quarter, or by 0.04 × 10²¹ V/m² where it is small."]}, "run_times": {"this_property": ["r²SCAN single point with electric field gradients, 2 runs (10 atoms): 16 s (768 k-points) and 22 s (1,620 k-points) on 16 vCPUs (AMD EPYC).", "r²SCAN single point (10 atoms, 392 k-points): 42 s on 4 vCPUs (AMD EPYC).", "Together these used 13 vCPU-minutes."]}}